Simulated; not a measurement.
{"formula": "Sr2ZnReO6", "space_group": "P2_1/c", "property": "refractive index and optical absorption", "method": {"name": "r²SCAN by independent particles, moved to HSE06's gap, without excitons, local fields, phonons or spin–orbit coupling", "program": "dft", "known_error": "Our tests don't cover a spectrum that fails its checks."}, "notes": ["Coordinates of k are in the reciprocal axes of the conventional cell.", "The remaining notes are on the crystal's structure and ground state.", "The magnetic orders were compared without spin–orbit coupling, which is strong on Re, and can change which is lowest.", "r²SCAN can choose the wrong magnetic order, or give one to a crystal that really has none."], "caution": "Some of these results are doubtful; see the notes after them.", "values": {"refractive_index_at_589_nm": null, "onset_of_direct_absorption_at_1_per_μm_eV": null}, "structure": {"cell": {"a": 5.585, "b": 5.575, "c": 9.768, "beta": 125.26}, "sites": [["Sr", "4e", 0.2501, 0.019, 0.7513], ["Zn", "2a", 0, 0, 0], ["Re", "2d", 0.5, 0, 0.5], ["O", "4e", 0.2163, 0.2078, 0.4784], ["O", "4e", 0.2597, 0.7285, 0.4735], ["O", "4e", 0.3065, 0.0063, 0.2593]], "relaxed_in": "r²SCAN", "starting_structure": "a calculated one from the Materials Project"}, "ground_state": {"method": "r²SCAN", "program": "dft", "energy_above_hull_meV_per_atom": 17, "magnetic_order": "ferromagnetic"}, "notes_on_the_results": {"notes": ["The unshifted direct gap is under 0.15 eV. The dipoles grow as one over that gap, and a shift doesn't shrink them, so the absorption near the edge can be far too high. So none of the figures in these notes is given as a value.", "Optical spectrum by independent particles, in the DFT code with r²SCAN, without excitons, local fields, phonons or spin–orbit coupling. Every transition is moved up by 1.08 eV, which makes the least direct gap 1.19 eV, as in HSE06. The band gap in HSE06 is 1.16 eV, and without phonons nothing is absorbed between the two.", "The transition across r²SCAN's least direct gap, at a point near k = (0.03, 0.02, 0.23), is forbidden or nearly so: its Kane energy 2|p|²/m is under 0.01 eV. No transition at that point up to 3.0 eV higher has a mean Kane energy of 1 eV.", "Averaged over polarisations, absorption reaches 1 per μm (10⁴ cm⁻¹) at 1.23 eV, which is 0.07 eV above the band gap of 1.16 eV, and 10 per μm at 1.43 eV. At 589 nm (2.10 eV) it is 0.72 per μm.", "The polarisations' onsets lie close together: their spread, from where one reaches 1 per μm to where all do, is 0.05 eV.", "Up to 8 eV, the mean ε₂, smoothed by 0.1 eV, has peaks of 14 at 1.6 eV and 5.7 at 5.3 eV.", "With the ions held, the mean permittivity is 6.92 in the static limit, for a long-wave index of 2.63 and a birefringence of 0.204. At 589 nm the mean refractive index is 1.29 (0.73 nearly perpendicular to the ab plane, 1.25 along b and 1.71 at 4° from a), with a birefringence of 0.977. That photon's energy lies above the direct gap, so the index there is the real part of a complex one, and can change fast with the wavelength. The mean index rises by 1.4262 from 656 to 486 nm, for an Abbe number of 0.2, which doesn't count, since the crystal absorbs at or near those wavelengths.", "Sunlight (AM1.5G) offers 41.9 mA/cm² above the band gap of 1.16 eV, of which a film 500 nm thick on a mirror, with no reflection at its front, absorbs 26.9. With only the radiative loss of a perfect absorber with that gap, the film's efficiency would be 21.2%.", "The shift exceeds the gap that it corrects, so the strength of the absorption near the edge is uncertain. In a magnet one shift for all transitions is crude, and those within an ion's own shell, which colour many such crystals, are missing. If p, d or f levels of Re form a band edge, spin–orbit coupling mixes them, which can brighten a weak or forbidden transition, though not one that parity forbids.", "HSE06 can hold up moments and open a false gap in a compound of a 4d or 5d metal that is really a metal, as many ruthenates and molybdates are.", "The remaining notes are on the crystal's structure and ground state.", "Without a U, the gap in r²SCAN of a compound with moments on an open d shell can be several times too narrow."]}, "run_times": {"this_property": ["HSE06 single point with band energies (20 atoms, 36 k-points, bands at 10 k-points, spin-polarised): 77 s on 16 vCPUs (AMD EPYC).", "r²SCAN single point with independent-particle optics (20 atoms, 480 k-points, 240-point k-mesh for the optics, 170 bands, k·p interpolation between the k-points, spin-polarised): 96 s on 16 vCPUs (AMD EPYC).", "r²SCAN single point with independent-particle optics (20 atoms, 480 k-points, 1 k-point for the optics, 54 empty bands, spin-polarised): 2.0 min on 16 vCPUs (AMD EPYC).", "Together these used 79 vCPU-minutes."]}}